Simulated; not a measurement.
{"formula": "Hf5Ti", "space_group": "P-62m", "property": "electric field gradients and quadrupole couplings", "method": {"name": "r²SCAN", "program": "dft", "known_error": "In our tests on 74 crystals, 83 quadrupole couplings of various elements lay typically 10% from the measured ones, and within 25% four times in five, though small ones can be far off."}, "notes": ["The gradients are for atoms at rest. Vzz is the tensor's principal value of largest size. A coupling is the size of eQVzz/h, for the isotope's tabulated quadrupole moment Q (Stone, IAEA, INDC(NDS)-0833, 2021). A site's number counts its element's sites in the structure's order.", "Spin–orbit coupling is left out, which can move the gradients at and beside Hf. In our tests it moved some heavy elements' by next to nothing, and Bi's in Bi₂Se₃ by over half."], "caution": "Some of these results are doubtful; see the notes after them.", "values": {"sites": {"Hf1": {"Vzz_1e21_V_per_m2": 11.1, "asymmetry": 0.0, "isotope": "177Hf", "quadrupole_coupling_size_MHz": 900, "highest_NQR_line_MHz": 193}, "Hf2": {"Vzz_1e21_V_per_m2": 8.8, "asymmetry": 0.49, "isotope": "177Hf", "quadrupole_coupling_size_MHz": 717, "highest_NQR_line_MHz": 150}, "Ti": {"Vzz_1e21_V_per_m2": 0.9, "asymmetry": 0.0, "Vzz_axis": "along c", "isotope": "49Ti", "quadrupole_coupling_size_MHz": 5.38, "highest_NQR_line_MHz": 1.15}}}, "structure": {"cell": {"a": 5.476, "c": 4.974}, "sites": [["Hf", "2c", "1/3", "2/3", 0], ["Hf", "3g", 0.3242, 0, 0.5], ["Ti", "1a", 0, 0, 0]], "relaxed_in": "r²SCAN", "starting_structure": "a calculated one from the Open Quantum Materials Database"}, "ground_state": {"method": "r²SCAN", "program": "dft", "energy_above_hull_meV_per_atom": 26, "magnetic_order": "none"}, "notes_on_the_results": {"notes": ["At Hf1 and Hf2, a coarser mesh of k-points may change the gradient by up to a quarter, or by 0.04 × 10²¹ V/m² where it is small."]}, "run_times": {"this_property": ["r²SCAN single point with electric field gradients (6 atoms, 3,825 k-points): 28 s on 16 vCPUs (AMD EPYC).", "r²SCAN single point with electric field gradients (6 atoms, 1,872 k-points): 36 s on 4 vCPUs (AMD EPYC).", "Together these used 9.9 vCPU-minutes."]}}